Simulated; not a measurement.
{"formula": "C8H7N3O3S", "space_group": "P-1", "property": "electric field gradients and quadrupole couplings", "method": {"name": "r²SCAN+rVV10", "program": "dft", "known_error": "In our tests on 74 crystals, 83 quadrupole couplings of various elements lay typically 10% from the measured ones, and within 25% four times in five, though small ones can be far off."}, "notes": ["The gradients are for atoms at rest. Vzz is the tensor's principal value of largest size. A coupling is the size of eQVzz/h, for the isotope's tabulated quadrupole moment Q (Stone, IAEA, INDC(NDS)-0833, 2021). A site's number counts its element's sites in the structure's order.", "Our tests had no ²H, and no ¹⁴N in a molecule. Where water or a CH₃, NH₃ or NH₄ group turns, a measured coupling is an average, and can be far smaller.", "The remaining notes are on the crystal's structure and ground state.", "In a crystal of molecules, the gap in r²SCAN+rVV10 was typically 35 to 45% narrower than by G₀W₀ in our tests."], "caution": "Some of these results are doubtful; see the notes after them.", "structure": {"cell": {"a": 6.736, "b": 7.119, "c": 10.071, "alpha": 97.93, "beta": 105.94, "gamma": 100.29}, "sites": [["C", "2i", 0.0688, 0.4315, 0.2018], ["C", "2i", 0.1679, 0.5535, 0.347], ["C", "2i", 0.1994, 0.2526, 0.4526], ["C", "2i", 0.2258, 0.4543, 0.4694], ["C", "2i", 0.2522, 0.1663, 0.5693], ["C", "2i", 0.3069, 0.5704, 0.6047], ["C", "2i", 0.3263, 0.285, 0.7023], ["C", "2i", 0.3556, 0.4871, 0.7221], ["H", "2i", -0.0051, 0.5191, 0.131], ["H", "2i", 0.0481, 0.6972, 0.8005], ["H", "2i", 0.1371, 0.1602, 0.3489], ["H", "2i", 0.1913, 0.3806, 0.1641], ["H", "2i", 0.2327, 0.0099, 0.5554], ["H", "2i", 0.3274, 0.7267, 0.6165], ["H", "2i", 0.4131, 0.576, 0.8273], ["O", "2i", 0.2032, 0.7312, 0.3672], ["O", "2i", 0.3171, 0.9718, 0.8126], ["O", "2i", 0.3079, 0.2835, 0.9566], ["N", "2i", 0.1571, 0.9792, 0.1326], ["N", "2i", 0.2577, 0.8755, 0.1114], ["N", "2i", 0.3516, 0.7509, 0.0787], ["S", "2i", 0.3789, 0.1806, 0.8527]], "relaxed_in": "r²SCAN+rVV10", "starting_structure": "a measured one from the Crystallography Open Database"}, "values": {"sites": {"C1": {"Vzz_1e21_V_per_m2": 0.79, "asymmetry": 0.7}, "C2": {"Vzz_1e21_V_per_m2": 5.12, "asymmetry": 0.17}, "C3": {"Vzz_1e21_V_per_m2": 3.39, "asymmetry": 0.07}, "C4": {"Vzz_1e21_V_per_m2": 2.91, "asymmetry": 0.27}, "C5": {"Vzz_1e21_V_per_m2": 3.33, "asymmetry": 0.27}, "C6": {"Vzz_1e21_V_per_m2": 3.48, "asymmetry": 0.11}, "C7": {"Vzz_1e21_V_per_m2": -2.46, "asymmetry": 0.12}, "C8": {"Vzz_1e21_V_per_m2": 3.2, "asymmetry": 0.3}, "H1": {"Vzz_1e21_V_per_m2": 2.81, "asymmetry": 0.03, "isotope": "2H", "quadrupole_coupling_size_MHz": 0.194, "highest_NQR_line_MHz": 0.147}, "H2": {"Vzz_1e21_V_per_m2": 2.75, "asymmetry": 0.04, "isotope": "2H", "quadrupole_coupling_size_MHz": 0.19, "highest_NQR_line_MHz": 0.144}, "H3": {"Vzz_1e21_V_per_m2": 2.83, "asymmetry": 0.06, "isotope": "2H", "quadrupole_coupling_size_MHz": 0.196, "highest_NQR_line_MHz": 0.149}, "H4": {"Vzz_1e21_V_per_m2": 2.75, "asymmetry": 0.02, "isotope": "2H", "quadrupole_coupling_size_MHz": 0.19, "highest_NQR_line_MHz": 0.144}, "H5": {"Vzz_1e21_V_per_m2": 2.81, "asymmetry": 0.05, "isotope": "2H", "quadrupole_coupling_size_MHz": 0.194, "highest_NQR_line_MHz": 0.148}, "H6": {"Vzz_1e21_V_per_m2": 2.87, "asymmetry": 0.03, "isotope": "2H", "quadrupole_coupling_size_MHz": 0.198, "highest_NQR_line_MHz": 0.15}, "H7": {"Vzz_1e21_V_per_m2": 2.77, "asymmetry": 0.06, "isotope": "2H", "quadrupole_coupling_size_MHz": 0.191, "highest_NQR_line_MHz": 0.146}, "O1": {"Vzz_1e21_V_per_m2": -18.4, "asymmetry": 0.31, "isotope": "17O", "quadrupole_coupling_size_MHz": 11.4, "highest_NQR_line_MHz": 3.35}, "O2": {"Vzz_1e21_V_per_m2": 11.4, "asymmetry": 0.13, "isotope": "17O", "quadrupole_coupling_size_MHz": 7.05, "highest_NQR_line_MHz": 2.11}, "O3": {"Vzz_1e21_V_per_m2": 11.5, "asymmetry": 0.12, "isotope": "17O", "quadrupole_coupling_size_MHz": 7.09, "highest_NQR_line_MHz": 2.12}, "N1": {"Vzz_1e21_V_per_m2": 4.89, "asymmetry": 0.16, "Vzz_axis": "at 89° to its shortest bond (to N)", "isotope": "14N", "quadrupole_coupling_size_MHz": 2.42, "highest_NQR_line_MHz": 1.91}, "N2": {"Vzz_1e21_V_per_m2": -0.88, "asymmetry": 0.89, "Vzz_axis": "at 39° to its shortest bond (to N)", "isotope": "14N", "quadrupole_coupling_size_MHz": 0.433, "highest_NQR_line_MHz": 0.42}, "N3": {"Vzz_1e21_V_per_m2": 9.95, "asymmetry": 0.6, "Vzz_axis": "at 20° to its shortest bond (to N)", "isotope": "14N", "quadrupole_coupling_size_MHz": 4.92, "highest_NQR_line_MHz": 4.42}, "S": {"Vzz_1e21_V_per_m2": 6.96, "asymmetry": 0.11, "isotope": "33S", "quadrupole_coupling_size_MHz": 11.7, "highest_NQR_line_MHz": 5.85}}}, "ground_state": {"method": "r²SCAN+rVV10", "program": "dft", "energy_above_hull_meV_per_atom": 363, "magnetic_order": "none"}, "notes_on_the_results": {"notes": ["By Löwdin's projections, N1's p orbital along the axis of Vzz holds 1.00 electrons, and the two across it 1.22 each on average; N2's p orbital along the axis of Vzz holds 1.15 electrons, and the two across it 1.17 each on average; N3's p orbital along the axis of Vzz holds 1.03 electrons, and the two across it 1.46 each on average. These counts move charge from anions to cations, so they compare only between sites with like neighbours, and to about 0.03 electron. In our tests such counts followed large changes of a gradient, but not always those of about 10%.", "Where the asymmetry is near 1, Vzz's sign and axis say little.", "The remaining notes are on the crystal's structure and ground state.", "Its volume ends 8% smaller than in the measured structure from which it began. The calculation leaves out thermal and zero-point expansion."]}, "run_times": {"this_property": ["r²SCAN+rVV10 single point with electric field gradients (44 atoms, 120 k-points): 47 s on 16 vCPUs (Intel Xeon).", "r²SCAN+rVV10 single point (44 atoms, 120 k-points): 44 s on 16 vCPUs (Intel Xeon).", "Together these used 24 vCPU-minutes."]}}